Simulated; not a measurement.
{"formula": "KGaS2", "space_group": "C2/c", "property": "infrared spectrum", "method": {"name": "r²SCAN, from the harmonic vibrations at Γ and the Born charges", "program": "dft", "known_error": "In our tests of r²SCAN on 200 measured infrared and Raman lines of 41 crystals, half of the frequencies were within 1.6% and nine in ten within 7%, soft ones worst, but no intensity was compared with a measurement."}, "notes": ["By symmetry, the optical modes are 23Ag + 25Bg, seen in Raman spectra alone; and 22Au + 23Bu, seen in infrared spectra alone.", "Only a few kinds of bond are examined in naming a mode's motion, so it may also stretch others.", "The lines are at their harmonic, transverse frequencies. Stability away from Γ wasn't calculated. Intensities are areas, averaged over directions and for a mole of the formula as it's written. A relative one has the largest as 100, and is null where symmetry forbids the line. Brackets give the direction of the field that is absorbed. Only the main shares of the kinetic energy are given.", "The remaining notes are on the crystal's structure and ground state.", "The gap in r²SCAN is typically 20 to 30% too narrow, by our tests."], "caution": "Some of these results are doubtful; see the notes after them.", "structure": {"cell": {"a": 10.455, "b": 10.455, "c": 14.838, "beta": 100.17}, "sites": [["K", "8f", 0.0358, 0.1875, 0.3899], ["K", "8f", 0.2152, 0.4383, 0.1107], ["Ga", "8f", 0.1018, 0.189, 0.6632], ["Ga", "8f", 0.1451, 0.4359, 0.8372], ["S", "4e", 0, 0.4328, 0.25], ["S", "4e", 0, 0.9425, 0.25], ["S", "8f", 0.045, 0.3125, 0.932], ["S", "8f", 0.2055, 0.0628, 0.5715], ["S", "8f", 0.2451, 0.1878, 0.2495]], "relaxed_in": "r²SCAN", "starting_structure": "a calculated one from the Materials Project"}, "values": {"infrared_active_lines": 45, "strongest_line_cm-1": 310, "its_intensity_km_per_mol": 210, "total_intensity_km_per_mol": 1021, "highest_polar_longitudinal_frequency_cm-1": 397, "lines": [{"frequency_cm-1": 36, "symmetry": "Bu (⊥ b)", "relative_intensity": 10, "raman_active": false, "kinetic_energy": "S 53%, K 37%"}, {"frequency_cm-1": 36, "symmetry": "Au (∥ b)", "relative_intensity": 10, "raman_active": false, "kinetic_energy": "S 53%, K 37%"}, {"frequency_cm-1": 40, "symmetry": "Bg", "relative_intensity": null, "raman_active": true, "kinetic_energy": "Ga 43%, S 36%, K 20%"}, {"frequency_cm-1": 40, "symmetry": "Ag", "relative_intensity": null, "raman_active": true, "kinetic_energy": "Ga 43%, S 36%, K 20%"}, {"frequency_cm-1": 49, "symmetry": "Bg", "relative_intensity": null, "raman_active": true, "kinetic_energy": "S 47%, K 41%"}, {"frequency_cm-1": 49, "symmetry": "Ag", "relative_intensity": null, "raman_active": true, "kinetic_energy": "S 47%, K 41%"}, {"frequency_cm-1": 56, "symmetry": "Bu (⊥ b)", "relative_intensity": 0, "raman_active": false, "kinetic_energy": "K 91%"}, {"frequency_cm-1": 56, "symmetry": "Au (∥ b)", "relative_intensity": 0, "raman_active": false, "kinetic_energy": "K 91%"}, {"frequency_cm-1": 56, "symmetry": "Bg", "relative_intensity": null, "raman_active": true, "kinetic_energy": "K 85%"}, {"frequency_cm-1": 57, "symmetry": "Ag", "relative_intensity": null, "raman_active": true, "kinetic_energy": "K 85%"}, {"frequency_cm-1": 69, "symmetry": "Bg", "relative_intensity": null, "raman_active": true, "kinetic_energy": "Ga 61%, S 39%"}, {"frequency_cm-1": 79, "symmetry": "Bu (⊥ b)", "relative_intensity": 0, "raman_active": false, "kinetic_energy": "K 57%, Ga 26%, S 17%"}, {"frequency_cm-1": 79, "symmetry": "Au (∥ b)", "relative_intensity": 0, "raman_active": false, "kinetic_energy": "K 58%, Ga 26%, S 17%"}, {"frequency_cm-1": 83, "symmetry": "Bg", "relative_intensity": null, "raman_active": true, "kinetic_energy": "K 52%, Ga 34%"}, {"frequency_cm-1": 83, "symmetry": "Ag", "relative_intensity": null, "raman_active": true, "kinetic_energy": "K 52%, Ga 34%"}, {"frequency_cm-1": 90, "symmetry": "Bu (⊥ b)", "relative_intensity": 0, "raman_active": false, "kinetic_energy": "S 51%, Ga 49%"}, {"frequency_cm-1": 90, "symmetry": "Bg", "relative_intensity": null, "raman_active": true, "kinetic_energy": "S 50%, Ga 49%"}, {"frequency_cm-1": 91, "symmetry": "Ag", "relative_intensity": null, "raman_active": true, "kinetic_energy": "K 45%, Ga 34%, S 21%"}, {"frequency_cm-1": 93, "symmetry": "Bg", "relative_intensity": null, "raman_active": true, "kinetic_energy": "K 75%"}, {"frequency_cm-1": 93, "symmetry": "Ag", "relative_intensity": null, "raman_active": true, "kinetic_energy": "K 73%, S 15%"}, {"frequency_cm-1": 98, "symmetry": "Au (∥ b)", "relative_intensity": 0, "raman_active": false, "kinetic_energy": "S 85%"}, {"frequency_cm-1": 98, "symmetry": "Ag", "relative_intensity": null, "raman_active": true, "kinetic_energy": "S 82%"}, {"frequency_cm-1": 99, "symmetry": "Bg", "relative_intensity": null, "raman_active": true, "kinetic_energy": "S 82%"}, {"frequency_cm-1": 99, "symmetry": "Bu (⊥ b)", "relative_intensity": 0, "raman_active": false, "kinetic_energy": "S 84%"}, {"frequency_cm-1": 99, "symmetry": "Bu (⊥ b)", "relative_intensity": 5, "raman_active": false, "kinetic_energy": "K 71%, Ga 22%"}, {"frequency_cm-1": 100, "symmetry": "Au (∥ b)", "relative_intensity": 4, "raman_active": false, "kinetic_energy": "K 67%, Ga 25%"}, {"frequency_cm-1": 106, "symmetry": "Bg", "relative_intensity": null, "raman_active": true, "kinetic_energy": "K 77%, S 18%"}, {"frequency_cm-1": 108, "symmetry": "Bu (⊥ b)", "relative_intensity": 0, "raman_active": false, "kinetic_energy": "K 89%"}, {"frequency_cm-1": 108, "symmetry": "Bg", "relative_intensity": null, "raman_active": true, "kinetic_energy": "K 95%"}, {"frequency_cm-1": 115, "symmetry": "Au (∥ b)", "relative_intensity": 0, "raman_active": false, "kinetic_energy": "K 83%"}, {"frequency_cm-1": 115, "symmetry": "Ag", "relative_intensity": null, "raman_active": true, "kinetic_energy": "K 72%, Ga 15%"}, {"frequency_cm-1": 116, "symmetry": "Au (∥ b)", "relative_intensity": 0, "raman_active": false, "kinetic_energy": "Ga 55%, S 44%"}, {"frequency_cm-1": 116, "symmetry": "Ag", "relative_intensity": null, "raman_active": true, "kinetic_energy": "Ga 42%, S 35%, K 23%"}, {"frequency_cm-1": 121, "symmetry": "Au (∥ b)", "relative_intensity": 0, "raman_active": false, "kinetic_energy": "Ga 37%, K 35%, S 28%"}, {"frequency_cm-1": 125, "symmetry": "Bu (⊥ b)", "relative_intensity": 9, "raman_active": false, "kinetic_energy": "K 58%, Ga 22%, S 20%"}, {"frequency_cm-1": 128, "symmetry": "Au (∥ b)", "relative_intensity": 6, "raman_active": false, "kinetic_energy": "Ga 40%, S 35%, K 25%"}, {"frequency_cm-1": 129, "symmetry": "Ag", "relative_intensity": null, "raman_active": true, "kinetic_energy": "K 60%, S 25%, Ga 16%"}, {"frequency_cm-1": 129, "symmetry": "Bg", "relative_intensity": null, "raman_active": true, "kinetic_energy": "K 63%, S 23%"}, {"frequency_cm-1": 129, "symmetry": "Bu (⊥ b)", "relative_intensity": 10, "raman_active": false, "kinetic_energy": "Ga 42%, S 32%, K 26%"}, {"frequency_cm-1": 131, "symmetry": "Bu (⊥ b)", "relative_intensity": 6, "raman_active": false, "kinetic_energy": "K 55%, Ga 23%, S 22%"}, {"frequency_cm-1": 132, "symmetry": "Bg", "relative_intensity": null, "raman_active": true, "kinetic_energy": "Ga 48%, S 37%, K 16%"}, {"frequency_cm-1": 132, "symmetry": "Au (∥ b)", "relative_intensity": 0, "raman_active": false, "kinetic_energy": "K 51%, S 26%, Ga 23%"}, {"frequency_cm-1": 132, "symmetry": "Ag", "relative_intensity": null, "raman_active": true, "kinetic_energy": "Ga 44%, S 35%, K 21%"}, {"frequency_cm-1": 137, "symmetry": "Bu (⊥ b)", "relative_intensity": 0, "raman_active": false, "kinetic_energy": "S 73%, Ga 25%"}, {"frequency_cm-1": 137, "symmetry": "Bg", "relative_intensity": null, "raman_active": true, "kinetic_energy": "S 75%, Ga 24%"}, {"frequency_cm-1": 138, "symmetry": "Au (∥ b)", "relative_intensity": 7, "raman_active": false, "kinetic_energy": "S 40%, K 32%, Ga 28%"}, {"frequency_cm-1": 138, "symmetry": "Bu (⊥ b)", "relative_intensity": 7, "raman_active": false, "kinetic_energy": "S 47%, Ga 32%, K 21%"}, {"frequency_cm-1": 140, "symmetry": "Bg", "relative_intensity": null, "raman_active": true, "kinetic_energy": "S 45%, Ga 33%, K 22%"}, {"frequency_cm-1": 140, "symmetry": "Ag", "relative_intensity": null, "raman_active": true, "kinetic_energy": "S 43%, Ga 33%, K 24%"}, {"frequency_cm-1": 143, "symmetry": "Au (∥ b)", "relative_intensity": 0, "raman_active": false, "kinetic_energy": "K 69%, Ga 20%"}, {"frequency_cm-1": 156, "symmetry": "Ag", "relative_intensity": null, "raman_active": true, "kinetic_energy": "K 55%, Ga 25%, S 20%"}, {"frequency_cm-1": 160, "symmetry": "Bu (⊥ b)", "relative_intensity": 9, "raman_active": false, "kinetic_energy": "S 39%, Ga 36%, K 25%"}, {"frequency_cm-1": 162, "symmetry": "Bg", "relative_intensity": null, "raman_active": true, "kinetic_energy": "Ga 44%, S 34%, K 23%"}, {"frequency_cm-1": 189, "symmetry": "Au (∥ b)", "relative_intensity": 2, "raman_active": false, "kinetic_energy": "S 52%, Ga 46%"}, {"frequency_cm-1": 190, "symmetry": "Ag", "relative_intensity": null, "raman_active": true, "kinetic_energy": "S 55%, Ga 42%"}, {"frequency_cm-1": 193, "symmetry": "Bg", "relative_intensity": null, "raman_active": true, "kinetic_energy": "S 69%, Ga 21%"}, {"frequency_cm-1": 193, "symmetry": "Bu (⊥ b)", "relative_intensity": 5, "raman_active": false, "kinetic_energy": "S 69%, Ga 22%"}, {"frequency_cm-1": 195, "symmetry": "Ag", "relative_intensity": null, "raman_active": true, "kinetic_energy": "S 48%, Ga 39%"}, {"frequency_cm-1": 195, "symmetry": "Au (∥ b)", "relative_intensity": 2, "raman_active": false, "kinetic_energy": "S 49%, Ga 38%"}, {"frequency_cm-1": 210, "symmetry": "Bu (⊥ b)", "relative_intensity": 11, "raman_active": false, "kinetic_energy": "S 72%, Ga 26%"}, {"frequency_cm-1": 219, "symmetry": "Bg", "relative_intensity": null, "raman_active": true, "kinetic_energy": "S 74%, Ga 18%"}, {"frequency_cm-1": 310, "symmetry": "Bu (⊥ b)", "relative_intensity": 21, "raman_active": false, "kinetic_energy": "S 69%, Ga 31%", "motion": "stretches Ga–S"}, {"frequency_cm-1": 310, "symmetry": "Ag", "relative_intensity": null, "raman_active": true, "kinetic_energy": "S 63%, Ga 37%", "motion": "stretches Ga–S"}, {"frequency_cm-1": 310, "symmetry": "Au (∥ b)", "relative_intensity": 33, "raman_active": false, "kinetic_energy": "S 65%, Ga 34%", "motion": "stretches Ga–S"}, {"frequency_cm-1": 310, "symmetry": "Bu (⊥ b)", "relative_intensity": 100, "raman_active": false, "kinetic_energy": "S 72%, Ga 28%", "motion": "stretches Ga–S"}, {"frequency_cm-1": 311, "symmetry": "Au (∥ b)", "relative_intensity": 81, "raman_active": false, "kinetic_energy": "S 69%, Ga 30%", "motion": "stretches Ga–S"}, {"frequency_cm-1": 311, "symmetry": "Bg", "relative_intensity": null, "raman_active": true, "kinetic_energy": "S 70%, Ga 30%", "motion": "stretches Ga–S"}, {"frequency_cm-1": 312, "symmetry": "Ag", "relative_intensity": null, "raman_active": true, "kinetic_energy": "S 72%, Ga 28%", "motion": "stretches Ga–S"}, {"frequency_cm-1": 312, "symmetry": "Bg", "relative_intensity": null, "raman_active": true, "kinetic_energy": "S 72%, Ga 28%", "motion": "stretches Ga–S"}, {"frequency_cm-1": 321, "symmetry": "Bu (⊥ b)", "relative_intensity": 42, "raman_active": false, "kinetic_energy": "S 81%, Ga 19%", "motion": "stretches Ga–S"}, {"frequency_cm-1": 326, "symmetry": "Au (∥ b)", "relative_intensity": 9, "raman_active": false, "kinetic_energy": "S 84%, Ga 16%", "motion": "stretches Ga–S"}, {"frequency_cm-1": 326, "symmetry": "Bu (⊥ b)", "relative_intensity": 9, "raman_active": false, "kinetic_energy": "S 84%, Ga 16%", "motion": "stretches Ga–S"}, {"frequency_cm-1": 326, "symmetry": "Ag", "relative_intensity": null, "raman_active": true, "kinetic_energy": "S 84%, Ga 16%", "motion": "stretches Ga–S"}, {"frequency_cm-1": 326, "symmetry": "Bg", "relative_intensity": null, "raman_active": true, "kinetic_energy": "S 84%, Ga 16%", "motion": "stretches Ga–S"}, {"frequency_cm-1": 329, "symmetry": "Ag", "relative_intensity": null, "raman_active": true, "kinetic_energy": "S 98%"}, {"frequency_cm-1": 331, "symmetry": "Bg", "relative_intensity": null, "raman_active": true, "kinetic_energy": "S 90%", "motion": "stretches Ga–S"}, {"frequency_cm-1": 332, "symmetry": "Au (∥ b)", "relative_intensity": 0, "raman_active": false, "kinetic_energy": "S 98%"}, {"frequency_cm-1": 336, "symmetry": "Au (∥ b)", "relative_intensity": 0, "raman_active": false, "kinetic_energy": "S 56%, Ga 44%", "motion": "stretches Ga–S"}, {"frequency_cm-1": 336, "symmetry": "Ag", "relative_intensity": null, "raman_active": true, "kinetic_energy": "S 56%, Ga 44%", "motion": "stretches Ga–S"}, {"frequency_cm-1": 341, "symmetry": "Bu (⊥ b)", "relative_intensity": 0, "raman_active": false, "kinetic_energy": "S 76%, Ga 24%", "motion": "stretches Ga–S"}, {"frequency_cm-1": 341, "symmetry": "Bg", "relative_intensity": null, "raman_active": true, "kinetic_energy": "S 76%, Ga 24%", "motion": "stretches Ga–S"}, {"frequency_cm-1": 344, "symmetry": "Ag", "relative_intensity": null, "raman_active": true, "kinetic_energy": "S 81%, Ga 19%", "motion": "stretches Ga–S"}, {"frequency_cm-1": 344, "symmetry": "Bg", "relative_intensity": null, "raman_active": true, "kinetic_energy": "S 81%, Ga 19%", "motion": "stretches Ga–S"}, {"frequency_cm-1": 344, "symmetry": "Au (∥ b)", "relative_intensity": 7, "raman_active": false, "kinetic_energy": "S 81%, Ga 19%", "motion": "stretches Ga–S"}, {"frequency_cm-1": 344, "symmetry": "Bu (⊥ b)", "relative_intensity": 7, "raman_active": false, "kinetic_energy": "S 81%, Ga 19%", "motion": "stretches Ga–S"}, {"frequency_cm-1": 361, "symmetry": "Ag", "relative_intensity": null, "raman_active": true, "kinetic_energy": "S 62%, Ga 37%", "motion": "stretches Ga–S"}, {"frequency_cm-1": 367, "symmetry": "Au (∥ b)", "relative_intensity": 5, "raman_active": false, "kinetic_energy": "S 69%, Ga 30%", "motion": "stretches Ga–S"}, {"frequency_cm-1": 368, "symmetry": "Bg", "relative_intensity": null, "raman_active": true, "kinetic_energy": "S 83%, Ga 17%", "motion": "stretches Ga–S"}, {"frequency_cm-1": 368, "symmetry": "Bu (⊥ b)", "relative_intensity": 13, "raman_active": false, "kinetic_energy": "S 83%, Ga 17%", "motion": "stretches Ga–S"}, {"frequency_cm-1": 368, "symmetry": "Ag", "relative_intensity": null, "raman_active": true, "kinetic_energy": "S 83%, Ga 17%", "motion": "stretches Ga–S"}, {"frequency_cm-1": 368, "symmetry": "Au (∥ b)", "relative_intensity": 8, "raman_active": false, "kinetic_energy": "S 76%, Ga 24%", "motion": "stretches Ga–S"}, {"frequency_cm-1": 374, "symmetry": "Bu (⊥ b)", "relative_intensity": 43, "raman_active": false, "kinetic_energy": "S 82%, Ga 18%", "motion": "stretches Ga–S"}, {"frequency_cm-1": 394, "symmetry": "Bg", "relative_intensity": null, "raman_active": true, "kinetic_energy": "S 72%, Ga 27%", "motion": "stretches Ga–S"}]}, "ground_state": {"method": "r²SCAN", "program": "dft", "energy_above_hull_meV_per_atom": 0, "magnetic_order": "none"}, "notes_on_the_results": {"notes": ["The second strongest line, at 311 cm⁻¹, is 81% as strong as the strongest, so a small error could make them change places.", "The Born charges, as means over directions and each element's atoms, are 1.26 for K, 2.35 for Ga and −1.81 for S. A line's dipole needn't follow from the mean Born charges, since their principal values run from 1.90 to 2.91 for Ga and from −3.02 to −1.09 for S.", "The remaining notes are on the crystal's structure and ground state.", "Learned potentials relaxed some other structures of this formula and put them higher, and DFT didn't calculate them, so one may still be lower."]}, "run_times": {"this_property": ["r²SCAN DFPT Γ-point phonons, permittivity and Born charges with their ground state (32 atoms, 16 k-points, further k-points of its own for the field's response): 78 s on 16 vCPUs (AMD EPYC)."]}}